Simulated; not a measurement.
{"formula": "BaSr2", "space_group": "Cmcm", "property": "orbital make-up of the electronic states", "method": {"name": "r²SCAN, with Löwdin's projections of the states", "program": "our DFT code", "known_error": "In our tests on 61 crystals, our DFT code and VASP agreed within 0.05 eV on a centre and 1 point on a share nine times in ten, but another choice of orbitals often changes a share by 10 to 60% of itself, and typically moves a centre by 0.1 eV, or by 0.3 for an early metal's d and 0.7 for a metal's p."}, "notes": ["Our DFT code projects the states on free atoms' orbitals, made orthogonal by Löwdin's method, and our own script averages over energy, so counts and shares are approximate."], "caution": "The crystal's structure or ground state is in some doubt; see the notes after the results.", "values": {"filled_shells": null, "shares_at_the_fermi_level_percent": null}, "structure": {"cell": {"a": 4.402, "b": 22.85, "c": 7.121}, "sites": [["Ba", "4c", 0, 0.1103, 0.25], ["Sr", "4c", 0, 0.4441, 0.25], ["Sr", "4c", 0, 0.7787, 0.25]], "relaxed_in": "r²SCAN", "starting_structure": "a calculated one from the Alexandria database"}, "ground_state": {"method": "r²SCAN", "program": "our DFT code", "energy_above_hull_meV_per_atom": 0, "magnetic_order": "ferromagnetic"}, "notes_on_the_results": {"notes": ["A run for this analysis departs from the ground state's: the energy differs by over 25 meV per atom. So one of the two isn't converged, or they are in different states. For that reason its figures, which follow, don't count as the crystal's values. Filled states per atom, of the shells that this analysis covers, with their centre, and in brackets their mean energies around the 10% and the 90% mark: Ba 5p, 6.0 electrons at −14.69 eV (−14.78 to −14.61). Energies are from the Fermi level, and states are counted down to −17 eV. A shell may have gaps between its marks, and a little weight in a distant band can pull either one far out.", "A run for this analysis departs from the ground state's: the energy differs by over 25 meV per atom. So one of the two isn't converged, or they are in different states. For that reason its figures, which follow, don't count as the crystal's values. States at the Fermi level, per eV and per atom of each element: Ba 5d 0.633 and Sr 4d 0.358. So the states there are 41% Ba 5d, 47% Sr 4d and 12% in other orbitals. The d shells of Ba and Sr are wide enough to take in part of their neighbours' states, so their shares can be too high. All the states, of both spins, per eV and atom: 0.513 at the Fermi level. Below it they average 1.200 over 0.3 eV and 0.926 over 1.5 eV, and above it 1.866 and 1.719. Averaged over about 0.1 eV, the curve that gives those means has 1.242 at its own Fermi level, so the figures at the Fermi level depend much on how the states are smeared and sampled. Within 1.5 eV of the Fermi level, and averaged over about 0.1 eV, that density is highest (2.67) at +0.40 eV, and stays above half of that from +0.03 to +0.72 eV. It is lowest (0.58) at the lower end of that range.", "The remaining notes are on the crystal's structure and ground state.", "The crystal's relaxation moved far from the starting structure.", "DFT often gives a metal weak moments that the real one lacks, so this one's may not be real."]}, "run_times": {"this_property": ["Our DFT code, r²SCAN single point with density of states, 6 runs (6 atoms, 2,025-point k-mesh for the density of states, spin-polarised): from 3.1 min (320 k-points) to 9.6 min (1,352 k-points) on 16 vCPUs (AMD EPYC), summing to 31 min.", "Our DFT code, r²SCAN single point with density of states, 2 runs (6 atoms, 1,352 k-points, 2,025-point k-mesh for the density of states, spin-polarised): 5.3 to 6.6 min each on 32 vCPUs (AMD EPYC).", "Together these used 15 vCPU-hours.", "Of these, the runs added for the analysis of the shells (methods run: r²SCAN) used 7.5 vCPU-hours.", "Of these, the runs added for the analysis of the Fermi level (methods run: r²SCAN) used 7.1 vCPU-hours.", "A calculation may also rest on runs that weren't added for it."]}}